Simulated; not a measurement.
{"formula": "La2O2(O2)", "space_group": "C2/m", "property": "point defect", "of": {"defect": "interstitial H"}, "method": {"name": "r²SCAN supercell at one k-point, searched from several starting structures in PBEsol, corrected for its size, and set against HSE06's band edges", "program": "VASP 6.6.1, with our DFT code for the band edges and the permittivity, and pydefect 0.10.1 for the correction", "known_error": "This sort of defect wasn't checked systematically, but donors' levels deeper than 0.1 eV were 0.4 eV from measured ones on average, and anion vacancies' 0.6 eV; formation energies were 0.5 eV off for Schottky and Frenkel pairs, nearly all in halides, and a like calculation of neutral oxygen vacancies was 0.8 eV off."}, "notes": ["Charges from +1 to −1 were calculated, in a supercell of 54 atoms whose images lie 9.8 Å apart. There, at one mean-value k-point, away from Γ, VASP relaxed twelve defect structures with PBEsol, and then, with r²SCAN, the best at each charge that the defect held. A relaxation stops, often at its first step in the second functional, once it is predicted to gain under 4 meV more in the first or 8 meV in the second, and that gain is counted. One that runs out of steps may have up to 50 meV left. The size correction (after Kumagai and Oba) uses a static permittivity of 14.8 to 16.6 by axis.", "Only its likeliest places were calculated, so a lower one may have been missed. Only the nearest neighbours are listed, so longer bonds may be left out. HSE06 often makes so wide a gap too narrow, by a few tenths of an eV or, in the widest, by over 2 eV, so levels may lie further from one edge or both than is given, and one just inside the true gap may be missed. The edges' error also passes into the formation energies of charged states, and of those with a shallow or localised carrier.", "The remaining notes are on the crystal's structure and ground state.", "The gap in r²SCAN is typically 20 to 30% too narrow, by our tests."], "structure": {"cell": {"a": 6.811, "b": 4.126, "c": 6.684, "beta": 97.84}, "sites": [["La", "4i", 0.2009, 0, 0.2312], ["O", "4i", 0.1533, 0, 0.8614], ["O", "4i", 0.4271, 0, 0.5728]], "relaxed_in": "r²SCAN", "starting_structure": "a calculated one from the Open Quantum Materials Database"}, "values": {"host_band_gap_eV": 5.28, "stable_charges": [1, -1], "transition_levels": [{"charges": "+1/-1", "above_valence_band_eV": 1.66, "below_conduction_band_eV": 3.62}], "formation_energy_with_fermi_level_at_valence_band_top_eV": {"+1": -0.39, "-1": 2.92}, "formation_energy_with_fermi_level_in_mid_gap_eV": 0.28, "growth_for_these_energies": {"chemical_potentials_from_elements_at_0_K_eV": {"H": -1.69}, "in_equilibrium_with": ["solid La₂O₃ from the Materials Project", "solid LaO(OH) from the Materials Project"]}}, "ground_state": {"method": "r²SCAN", "program": "our DFT code", "energy_above_hull_meV_per_atom": 0, "magnetic_order": "none"}, "notes_on_the_results": {"notes": ["Aligned by the mean electrostatic potential, HSE06's valence-band top lies 0.82 eV below r²SCAN's, and its conduction-band bottom 0.51 eV above r²SCAN's, whose gap is 3.95 eV with the supercell's settings. Unless it is said below, a deep level stays put while those edges move, so its depth changes by that edge's shift.", "The level (+1/−1) takes more than one electron at once (negative U), and there the charge 0 lies 0.31 eV higher with its hole self-trapped (and its self-interaction taken out).", "At a charge of +1, it has 1 O at 0.97 Å. At a charge of −1, it has 1 O at 1.03 Å.", "By these energies the crystal can't form from O₂ at 1000 K and 1 bar (−1.10 eV for O), so the growth that needs the least of that gas is taken, whether or not it is the best. From H₂ gas at 1000 K and 1 bar, whatever else that would form, H⁺ costs −1.37 eV with the Fermi level at the valence-band top.", "The following capture's numbers are only for information, and aren't settled, since one of its two states is never stable. At a charge of 0 the defect can capture an electron from the conduction-band bottom, which frees 3.94 eV. The atoms then move, by 3.3 amu^½ Å in mass-weighted distance, and give 1.61 eV to phonons, so the emission peaks at 2.32 eV. Of that relaxation, 0.38 eV is the correction for the cell's size, mostly for the ions' polarisation beyond it. The motion and its forces are only those within the cell. By the forces that set off that motion, the phonons' mean energy is 79 meV, and so the Huang–Rhys factor is 20. That makes the band 0.84 eV wide at half its height in the cold, and 0.88 eV at 300 K. The two states' parabolas cross 0.84 eV up, which is the classical barrier to capture without light. Any error in HSE06's gap passes into these energies. This capture is at the level (0/−1), 1.34 eV above the valence-band top and 3.94 eV below the conduction-band bottom. That isn't among the levels above, since the state at a charge of 0 misses being stable by 0.31 eV where it comes nearest. In that state the hole traps itself. It is shared by two O, which close from 2.53 to 2.23 Å and hold 48% and 29% of its orbital. Another bond of 1.03 Å, between one H and one O, lengthens by 0.43 Å.", "Much of the conduction-band bottom lies on La, whose 4f levels r²SCAN misplaces, so the defect's levels are less sure than usual. In r²SCAN the lowest state at a charge of −1 came from the proton's own structure, and lies 2.66 eV below the best from the other starting structures. From +1 to that state the H stays bonded to O, and one O–O bond lengthens from 1.50 to 2.53 Å.", "H is bonded at −1 as it is at +1, so it isn't a hydride there, and the two electrons are on the host.", "With the Fermi level at the valence-band top, the formation energy is 1.58 eV at a charge of 0. By these runs that charge is never stable.", "Steam and hydrogen's other gaseous compounds are counted only as solids at 0 K, so in a crystal that hydrogen reduces easily the true formation energy is higher. With the Fermi level less than 0.39 eV above the valence-band top, or less than 2.36 eV below the conduction-band bottom, its energy is below zero, so it would form until it had pushed the Fermi level back."]}, "run_times": {"this_property": ["Our DFT code, r²SCAN single point (6 atoms, 108 k-points): 2 s on 4 vCPUs (AMD EPYC 9R45).", "Our DFT code, HSE06 single point with band energies (6 atoms, 64 k-points, bands at 7 k-points): 46 s on 16 vCPUs (AMD EPYC).", "Our DFT code, r²SCAN single point with band energies (6 atoms, 243 k-points, bands at 4 k-points): 5 s on 4 vCPUs (AMD EPYC 9R45).", "Our DFT code, r²SCAN DFPT Γ-point phonons, permittivity and Born charges with their ground state (6 atoms, 108 k-points, further k-points of its own for the field's response): 23 s on 4 vCPUs (Intel Xeon 6975P-C).", "pydefect, finite-size charge corrections, 27 runs: 2 to 3 s each on 4 vCPUs (AMD EPYC), summing to 74 s.", "Its runs, timed or not, include those on the perfect crystal, and any on an element, but not those behind its hull of competing phases."]}}